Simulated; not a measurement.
{"formula": "Ni5Rh2Cu2", "space_group": "C2/m", "property": "magnetocrystalline anisotropy and orbital moments", "method": {"name": "r²SCAN with spin–orbit coupling, in the projected form, by second variation, summed by tetrahedra, without the spins' canting", "program": "dft", "known_error": "On 20 ferromagnetic metals in our tests, given their measured structures and orders, it had the measured easy direction for 16 and the anisotropy constant within a factor of two for 10, but another order can reverse its sign. r²SCAN has no unique form for spins that can tilt. On 60 random magnets with small cells, in the DFT code but with smearing, older PAW data and coarser k-meshes, the spin–orbit part in its multicollinear form, which we trust less, differed from the projected form's by a median of 21%, and had the other sign for 6."}, "notes": ["The anisotropy is for 0 K, and includes the dipolar energy. We haven't tested the orbital moments against measurements.", "An element's sites are numbered as they come in the structure.", "The remaining notes are on the crystal's structure and ground state.", "r²SCAN can give a metal moments that are too large, or that the real one lacks, and can choose the wrong order."], "caution": "Some of these results are doubtful; see the notes after them.", "values": {"anisotropy_constant_MJ_per_m3": 0.07, "anisotropy_energy_meV_per_magnetic_atom": 0.0065, "easy_axis": "[0.65 0 1]", "hard_axis": "[−0.35 0 1]", "direction_is_clear_of_the_k_point_error": false, "spin_magnetisation_T": 0.63, "orbital_moments_μB": {"spins along [0.65 0 1]": {"Ni1": 0.059, "Ni2": 0.062, "Ni3": 0.052, "Rh": 0.065, "Cu": 0.002}, "spins along b": {"Ni1": 0.063, "Ni2": 0.058, "Ni3": 0.049, "Rh": 0.061, "Cu": 0.003}}}, "structure": {"cell": {"a": 10.819, "b": 3.565, "c": 5.716, "beta": 108.92}, "sites": [["Ni", "2a", 0, 0, 0], ["Ni", "4i", 0.2216, 0, 0.3295], ["Ni", "4i", 0.3299, 0, 0.0012], ["Rh", "4i", 0.4419, 0, 0.6721], ["Cu", "4i", 0.1156, 0, 0.6746]], "relaxed_in": "r²SCAN", "starting_structure": "a calculated one from the Alexandria database"}, "ground_state": {"method": "r²SCAN", "program": "dft", "energy_above_hull_meV_per_atom": 39, "magnetic_order": "ferromagnetic"}, "notes_on_the_results": {"notes": ["Spin–orbit coupling is added to the collinear state by second variation. In r²SCAN the spin moments within atomic spheres are Ni1 0.87, Ni2 0.90, Ni3 0.82, Rh 0.80, Cu 0.08 μB. The magnetic atoms are taken to be those of Ni1, Ni2, Ni3 and Rh.", "The easiest direction comes out as [0.65 0 1]. Spins along b cost 0.0065 meV per magnetic atom more, and along [−0.35 0 1], the hardest, 0.0934. The barrier between the first two is K = 0.070 MJ/m³, to within about 0.050 from the k-points and how they are summed. K is too near its error, so which direction is easier isn't settled.", "In meV per magnetic atom, the energy along b less that along [0.65 0 1] is made of +0.0026 from spin–orbit coupling in second variation with smearing, +0.0036 from removing the smearing and +0.0003 from the dipolar fields between the atoms (without a sample's shape). Half the change in each element's spin–orbit energy is Ni −0.0835, Rh +0.0929, Cu −0.0084. That splits what two elements cause together equally between them, and would add up to the first part if second order were exact. The shares leave out what removing the smearing adds, so they are at best a rough guide to which element causes the anisotropy.", "Orbital moments are means over a site's atoms, projected on orthogonalised (Löwdin) atomic orbitals, in second variation, and positive where parallel to the atom's spin.", "The anisotropy field 2|K|/M would be 0.281 T and the hardness 0.47, but no field, magnetic hardness or energy product is given as a value, since K's sign isn't settled.", "The elements' parts nearly cancel, so second variation may be far off a self-consistent result.", "The dipolar part is summed over the spin density of the run without spin–orbit coupling. It leaves out each atom's field on itself, taking an atom to be all the points that lie nearest to it.", "In its projected form, r²SCAN sees the spin density only along the direction that is being tested, so a tilt of the spins away from that direction has no exchange field. Symmetry lets the spins cant when they lie along some of these directions. The projected form leaves out the energy of that canting, which can exceed the whole anisotropy, and reverse its sign.", "The finest k-mesh has 3,456 points. The directions' energies are summed on it by tetrahedra, which have no smearing but converge more slowly with the k-mesh. The density, the spin and orbital moments and the elements' shares have a Gaussian smearing of 0.1 eV. The PAW data and the cutoff, of 528 eV, are the defaults of the DFT code.", "The remaining notes are on the crystal's structure and ground state.", "The ground state leaves out spin–orbit coupling, which is strong on Rh, and can change or remove the moments, and with them the order and any gap."]}, "run_times": {"this_property": ["r²SCAN single point (9 atoms, 432 k-points, spin-polarised): 33 s on 8 vCPUs (Intel Xeon).", "NumPy and SciPy, dipolar sum over the spin density: 4 s on 8 vCPUs (Intel Xeon).", "r²SCAN single point with force-theorem magnetic anisotropy, continued from the converged state (9 atoms, 432 k-points, 3,456-point k-mesh for the non-self-consistent bands, spin-polarised): 5.7 min on 8 vCPUs (Intel Xeon).", "Together these used 50 vCPU-minutes."]}}